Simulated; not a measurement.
{"formula": "CsPuBr2Cl6", "space_group": "P-1", "property": "magnetic ground state among collinear orders", "method": {"name": "r²SCAN+rVV10", "program": "dft", "known_error": "On compounds of Ce, Yb and the actinides in our tests, it told rightly whether a magnet has a net moment or is an antiferromagnet in 29 of 41, and gave moments to 30 of 43 that have no magnetic order."}, "notes": ["The moments are spins alone, and a site's is that within a sphere whose radius is about 0.4 of its atom's shortest bond.", "A label such as Cl1 counts that element's sites, in the structure's order.", "The values with spin–orbit coupling rest on a further run, with no atom moved and the spins started along c. All the others leave it out. A small change in an actinide's spin doesn't show that the coupling matters little.", "A partly filled 5f shell has several states in r²SCAN, and a calculation can end in one that is up to 0.1 eV per atom above the lowest, with another gap and another ranking of the magnetic orders.", "The moments on plutonium are the spins alone, without the orbital moment, which opposes the spin and is usually as large or larger. The real moments on plutonium, and their order, may be quite different, or they may vanish.", "r²SCAN puts the filled 5f levels of plutonium too high and the empty ones too low, so the real gap may be much wider than r²SCAN's, as it was by 1.5 to 2 eV in our tests of three dioxides."], "caution": "Some of these results are doubtful; see the notes after them.", "structure": {"cell": {"a": 6.084, "b": 7.268, "c": 8.201, "alpha": 77.99, "beta": 77.19, "gamma": 62.3}, "sites": [["Cs", "1a", 0, 0, 0], ["Pu", "1f", 0.5, 0, 0.5], ["Br", "2i", 0.144, 0.4457, 0.0943], ["Cl", "2i", 0.0389, 0.2138, 0.5477], ["Cl", "2i", 0.4871, 0.8747, 0.2395], ["Cl", "2i", 0.4549, 0.6883, 0.6851]], "relaxed_in": "r²SCAN+rVV10", "starting_structure": "a calculated one from the Alexandria database"}, "values": {"magnetic_order": "ferromagnetic", "kind_of_order_is_decided_in_this_method": false, "net_moment_μB_per_formula_unit": 3.0, "magnetisation_T": 0.11, "site_moments_μB": {"Pu": 3.16, "Cl1": -0.07, "Cl2": -0.05, "Cl3": -0.05}, "with_spin_orbit": {"sizes_of_spin_moments_μB": {"Pu": 2.94}, "net_spin_moment_μB_per_formula_unit": 2.86}, "without_it_on_the_same_k_points": {"sizes_of_spin_moments_μB": {"Pu": 3.16}, "net_spin_moment_μB_per_formula_unit": 3.0}, "list_of_orders": [{"order": "spins opposed in none of the Pu–Pu pairs at 6.08 Å, none at 6.98 Å and all at 8.20 Å", "energy_meV_per_magnetic_atom": 0.0}, {"order": "parallel spins", "energy_meV_per_magnetic_atom": 0}, {"order": "spins opposed in all of the Pu–Pu pairs at 6.08 Å, all at 6.98 Å and none at 8.20 Å", "energy_meV_per_magnetic_atom": 0.2}, {"order": "spins opposed in all of the Pu–Pu pairs at 6.08 Å, none at 6.98 Å and all at 8.20 Å", "energy_meV_per_magnetic_atom": 0.2}]}, "ground_state": {"method": "r²SCAN+rVV10", "program": "dft", "energy_above_hull_meV_per_atom": 52}, "notes_on_the_results": {"notes": ["By their coarse meshes of k-points, the list's energies can be several meV off.", "The lowest orders that were compared lie within 1 meV per magnetic atom of each other, so in this method the crystal would order only below about 10 K, if at all, unless other pairs of spins couple more strongly.", "The crystal's relaxation moved far from the starting structure.", "The magnetic order is undecided, since the lowest states are too close to rank with confidence. One of them has opposed spins and no net moment, and the values are for another.", "This is the lowest state found from 12 collinear starts. The list's distances and energies, per Pu, are from rougher runs with fewer k-points, on the structure relaxed from parallel spins. With the full k-points, and relaxed only where that promised a gain, the best other state lies 0.1 meV per Pu higher. The list leaves out further states, from +0.3 up."]}}